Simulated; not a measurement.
{"material": "amorphous In₅₀Sn₅₀ oxide", "nominal_atomic_percent": {"In": 18.18, "O": 63.64, "Sn": 18.18}, "how_its_cells_were_made": "The learned potential PET-MAD-S 1.6 cooled 6 melts of about 99 atoms (starting temperature 3500 to 3900 K) at 76 to 690 K/ps, with its pressure corrected to DFT's, to 45% of their starting temperature, and then to 300 K in a few ps. VASP, in r²SCAN+rVV10 without spin, then relaxed each glass's atoms and volume at 0 K. Springs kept the hot anions from pairing. So fast a quench leaves more disorder than a real glass has, and the composition may really crystallise or unmix.", "cell": "Number 4 of 6. One cell's values scatter about the glass's.", "atoms_in_the_cell": {"In": 18, "O": 63, "Sn": 18}, "structure": {"method": "A learned potential's quench, last relaxed in r²SCAN+rVV10 by our DFT code.", "cubic_cell_side_angstrom": 10.863, "positions_angstrom": {"In": [[7.97, 1.82, 0.6], [0.83, 5.36, 6.28], [3.44, 5.25, 4.5], [0.76, 1.55, 0.67], [4.13, 6.61, 0.93], [8.49, 5.24, 10.02], [3.82, 6.36, 8.3], [9.14, 7.45, 7.02], [1.55, 9.34, 1.32], [6.77, 2.91, 4.15], [5.61, 3.46, 10.27], [7.23, 9.56, 5.19], [1.2, 9.07, 8.01], [3.85, 9.82, 10.02], [1.13, 8.34, 4.81], [4.25, 9.29, 6.94], [6.47, 8.0, 9.15], [6.99, 0.6, 8.17]], "O": [[0.66, 3.53, 3.13], [2.13, 6.09, 0.32], [5.57, 9.88, 8.69], [8.22, 0.01, 1.7], [2.7, 0.29, 0.6], [7.01, 4.44, 6.67], [5.58, 5.09, 0.71], [2.62, 1.02, 5.7], [5.49, 10.61, 5.96], [4.56, 7.63, 9.99], [1.71, 5.69, 8.47], [8.41, 1.83, 7.02], [1.82, 3.38, 0.29], [10.73, 3.81, 7.56], [3.44, 5.14, 2.46], [3.06, 8.09, 2.06], [5.54, 2.07, 8.5], [8.22, 9.91, 7.07], [3.63, 10.54, 3.22], [4.61, 4.6, 8.94], [5.68, 1.83, 0.59], [7.97, 6.65, 8.61], [10.74, 10.5, 0.6], [7.62, 7.54, 5.56], [5.16, 2.56, 5.57], [6.04, 9.49, 3.53], [6.03, 4.91, 4.04], [8.52, 8.66, 2.82], [0.19, 1.8, 5.86], [8.19, 6.25, 0.91], [7.69, 3.38, 10.0], [7.57, 3.54, 2.18], [1.6, 6.34, 4.56], [4.72, 7.02, 4.65], [3.05, 9.08, 5.15], [0.7, 1.86, 9.35], [8.39, 0.43, 9.76], [2.68, 2.94, 7.98], [8.84, 3.17, 4.57], [10.37, 7.91, 0.48], [2.13, 3.81, 5.37], [2.83, 10.61, 8.21], [10.22, 8.34, 8.91], [0.32, 7.64, 6.63], [5.52, 7.42, 7.32], [0.54, 0.77, 2.9], [9.84, 2.61, 1.2], [9.6, 5.57, 6.09], [5.86, 7.41, 2.03], [1.85, 8.67, 10.13], [7.64, 8.74, 10.74], [10.71, 5.46, 1.85], [10.49, 9.83, 4.99], [8.43, 0.33, 4.49], [5.77, 1.32, 3.29], [0.12, 10.77, 7.65], [4.35, 5.17, 6.42], [2.85, 7.97, 7.59], [5.15, 10.04, 0.9], [10.55, 5.18, 9.98], [3.22, 2.16, 3.17], [8.64, 5.76, 3.36], [0.26, 8.58, 2.84]], "Sn": [[9.77, 10.39, 3.1], [1.67, 4.71, 1.76], [6.81, 5.55, 2.24], [0.71, 6.92, 10.04], [9.39, 9.61, 10.3], [1.6, 1.29, 7.53], [8.93, 3.74, 6.55], [1.09, 3.83, 9.2], [4.35, 0.92, 1.77], [4.24, 8.61, 3.57], [4.36, 0.92, 4.7], [1.49, 2.12, 4.31], [9.54, 3.92, 2.76], [4.6, 3.36, 7.31], [6.86, 9.26, 1.69], [9.63, 0.38, 6.21], [9.63, 7.11, 2.18], [6.19, 6.12, 5.81]]}}, "density": {"method": "The volume that VASP's r²SCAN+rVV10 gave after the learned potential's quench.", "known_error": "It was 4% from the measured density (root mean square) in 45 oxide glasses and dense films.", "g_per_cm3": 6.75}, "thermal_conductivity": {"method": "Calculated by the harmonic theory of Allen and Feldman, in r²SCAN+rVV10 without spin, by our plane-wave PAW DFT code. That relaxed the cell's atoms again at its volume, to 0.003 eV/Å, and found its force constants by perturbation theory, at 500 eV and Γ. They were interpolated to 4×4×4 wavevectors, with the long-ranged forces of the Born charges. A mode's diffusivity sums its couplings to the others by the heat flux, and we gave that sum's delta function a Gaussian's standard deviation of 1.1 meV, which is four spacings of the lower half of the modes. The modes have Bose–Einstein statistics, and the structure is frozen at every temperature. Anharmonicity, the long free paths of sound waves, any electrons' heat and a film's interfaces are left out.", "known_error": "It usually reads low, and it failed its check on films. For about 55 bulk oxide glasses at room temperature, it gave a median 0.8 of the measured value, and 0.65 to 1.1 for eight in ten. About a quarter of those were measured as diffusivities, which we multiplied by our own heat capacities. For 19 oxide and nitride films the median was 0.8 too, but that range was 0.5 to 1.6, and it predicted the changes between one laboratory's films no better than assuming none. In–Zn and In–Ga–Zn oxides read 0.45 to 0.75, and no oxide of Hf or Zr could be checked. Other temperatures are nearly unchecked, and the cold values can be much lower still, as Si₃N₄'s was at 100 K.", "at_300_k_w_per_m_k": 0.817, "along_x_y_and_z_at_300_k_w_per_m_k": [0.838, 0.818, 0.794], "by_temperature_w_per_m_k": {"100 K": 0.442, "150 K": 0.59, "200 K": 0.694, "250 K": 0.766, "300 K": 0.817, "400 K": 0.878, "500 K": 0.911, "600 K": 0.931}}, "dielectric_response": {"method": "Perturbation theory in r²SCAN+rVV10 by our DFT code, on a shifted 2×2×2 mesh, with the ions' part from the harmonic modes at Γ. One soft mode can dominate that part in a cell.", "known_error": "These weren't themselves checked against measurements. In 356 oxide cells both constants were a median 2% above those of a method in VASP, whose static constant erred by about 25% against measured oxides. That one was 1.6 to 1.8 times too high for five of nine films with much La or Zr, and only 0.4 to 0.6 of the four highest measured constants, those of Nb₂O₅, SrTa₂O₆, LaLuO₃ and a bismuth borate.", "electronic_dielectric_constant": 4.46, "static_dielectric_constant": 14.4, "mean_born_charges_e": {"In": 3.31, "O": -2.11, "Sn": 4.08}}, "notes_on_the_results": {"remarks": ["2 of the 6 melts showed Bragg peaks at first, and ended amorphous only when cooled again, faster."]}, "run_times": ["r²SCAN+rVV10 relaxation, perturbation theory with a field and Allen–Feldman sums in our DFT code (99 atoms): 600 s on 16 vCPUs (AMD EPYC)."]}